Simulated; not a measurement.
{"formula": "BaGeSe3", "space_group": "Cmce", "property": "lattice thermal conductivity", "of": {"temperature_K": 300}, "method": {"name": "the phonons' Boltzmann equation with three-phonon, four-phonon and isotope scattering, and wave-like tunnelling between branches, on forces from r²SCAN+rVV10", "program": "The DFT code, phono3py 4.13 and FourPhonon 1.3, with our own scripts for the force constants", "known_error": "In our test of r²SCAN near 300 K on 7 crystals with such strongly damped phonons, it was typically a factor of 1.4 from the measured value, and mostly too low."}, "notes": ["The crystal is taken as perfectly ordered, and any mixing of its elements on one kind of site, as in a solid solution, would usually lower the conductivity, and greatly if their masses differ widely.", "The conductivity is a mean over directions, for the perfect lattice as it is at 0 K, whether or not that survives to this temperature.", "The force constants were fitted to the forces in 70 randomly displaced supercells, with Born charges found by perturbation theory with r²SCAN.", "The strongest bonds set the cubic forces' share, which says little of a loosely held atom.", "The carriers' medians are weighted by the heat that each mode carries, and that of the free path needn't be the product of the other two. These medians follow whichever modes still carry the heat, so more scattering can raise them.", "Branches are counted from the lowest at each wavevector.", "The phonons' mesh has 270 wavevectors, and a listed mode's share of the heat is that of all its equivalent wavevectors together. The modes nearest Γ also stand for the longer waves that the mesh misses, so their shares, and those of the lowest frequencies, depend on the mesh. The four-phonon rates are sampled at random, so the lifetime and share of a mode that is scattered mostly that way can be far off.", "Tunnelling between branches is in the conductivity, and is left out of the shares of the heat and of the medians.", "An element's sites are numbered in the order in which the structure lists them.", "Wavevectors q are in the reciprocal axes of the conventional cell.", "The remaining notes are on the crystal's structure and ground state.", "The gap in r²SCAN+rVV10 is typically 20 to 30% too narrow, by our tests."], "caution": "Some of these results are doubtful; see the notes after them.", "values": {"conductivity_W_per_m_K": 0.65, "conductivity_by_axis_W_per_m_K": {"a": 0.76, "b": 0.6, "c": 0.6}, "isotopically_pure_conductivity_W_per_m_K": 0.66, "conductivity_in_100_nm_grains_W_per_m_K": 0.54, "conductivity_by_axis_within_one_100_nm_grain_W_per_m_K": {"a": 0.72, "b": 0.44, "c": 0.46}, "frequency_below_which_heat_is_carried_in_100_nm_grains_cm-1": {"50%": 36, "90%": 117}, "percent_of_heat_by_the_lowest_three_branches_in_100_nm_grains": 58, "lattice_thermal_diffusivity_mm2_per_s": 0.48, "isochoric_heat_capacity_MJ_per_m3_K": 1.37, "heat_carriers": {"median_free_path_nm": 11, "median_speed_km_per_s": 1.6, "median_lifetime_ps": 4.8, "percent_of_heat_capacity_that_carries_half_the_heat": 0.59}, "frequency_below_which_heat_is_carried_cm-1": {"50%": 29, "90%": 98}, "percent_of_heat_by_frequency_cm-1": {"0 to 20": 38, "20 to 40": 31, "40 to 60": 11, "60 to 80": 8, "80 to 100": 3, "100 to 120": 2, "120 to 140": 3, "over 140": 4}, "percent_of_heat_by_branch": {"1": 15, "2": 36, "3": 16, "4": 3, "5": 1, "6": 1, "7 to 60": 28}, "modes_that_carry_the_most_heat": [{"branch": 2, "at": "q = (0, 1/5, 0)", "equivalent_wavevectors": 2, "frequency_cm-1": 9, "speed_km_per_s": 1.6, "lifetime_ps": 200, "percent_of_heat": 8.6}, {"branch": 2, "at": "q = (0, 0, 1/9)", "equivalent_wavevectors": 2, "frequency_cm-1": 10, "speed_km_per_s": 1.6, "lifetime_ps": 160, "percent_of_heat": 8.2}, {"branch": 2, "at": "q = (0, 2/5, 0)", "equivalent_wavevectors": 2, "frequency_cm-1": 17, "speed_km_per_s": 1.6, "lifetime_ps": 75, "percent_of_heat": 2.5}, {"branch": 2, "at": "q = (1/3, 1/5, 1/9)", "equivalent_wavevectors": 8, "frequency_cm-1": 23, "speed_km_per_s": 2.0, "lifetime_ps": 8.9, "percent_of_heat": 2.4}, {"branch": 3, "at": "q = (0, 1/5, 1/9)", "equivalent_wavevectors": 4, "frequency_cm-1": 24, "speed_km_per_s": 2.9, "lifetime_ps": 8.5, "percent_of_heat": 2.2}, {"branch": 3, "at": "q = (0, 1/5, 0)", "equivalent_wavevectors": 2, "frequency_cm-1": 18, "speed_km_per_s": 3.2, "lifetime_ps": 13, "percent_of_heat": 2.2}, {"branch": 3, "at": "q = (1/3, 1/5, 0)", "equivalent_wavevectors": 4, "frequency_cm-1": 36, "speed_km_per_s": 3.5, "lifetime_ps": 4.4, "percent_of_heat": 2.1}, {"branch": 3, "at": "q = (0, 0, 1/9)", "equivalent_wavevectors": 2, "frequency_cm-1": 18, "speed_km_per_s": 3.0, "lifetime_ps": 13, "percent_of_heat": 2.1}], "heat_capacity_weighted_anharmonic_linewidth_percent_of_frequency": 4.3, "cubic_forces_at_classical_thermal_displacements_percent_of_harmonic": 19, "four_phonon_percent_of_heat_carrying_phonons_scattering": 17, "tunnelling_percent_of_conductivity": 26}, "structure": {"cell": {"a": 14.535, "b": 12.533, "c": 6.343}, "sites": [["Ba", "8e", 0.25, 0.118, 0.25], ["Ge", "8f", 0, 0.0879, 0.6705], ["Se", "8f", 0, 0.1037, 0.2918], ["Se", "16g", 0.1475, 0.1366, 0.7753]], "relaxed_in": "r²SCAN+rVV10", "starting_structure": "a calculated one from the Alexandria database"}, "ground_state": {"method": "r²SCAN+rVV10", "program": "dft", "energy_above_hull_meV_per_atom": 45, "magnetic_order": "none"}, "notes_on_the_results": {"notes": ["The conductivity would be 19% higher without four-phonon scattering, and unchanged in the relaxation-time approximation.", "Our own correction for the longest sound waves, which phono3py's mesh samples poorly, gives 11% of the conductivity.", "The grains' walls are taken to scatter every phonon. The conductivity in grains includes 0.17 W/(m K) of tunnelling, which was calculated again with the walls' scattering added to the modes' widths. The values by axis within one grain include tunnelling.", "Tunnelling isn't calculated again for the mean values without four-phonon scattering and with one isotope of each element, but is held at 0.17 W/(m K).", "By the fitted force constants, the lowest optical mode at Γ is 35 cm⁻¹, moving the atoms mostly along a, with 70% of its kinetic energy on Ba and 27% on Se (22% on Se2); and the lowest mode of the waves that double the cell, at the zone-boundary point q = (1, 0, 0), is 27 cm⁻¹, moving the atoms mostly along a, with 48% of its kinetic energy on Se (29% on Se2 and 19% on Se1), 39% on Ba and 13% on Ge. Under 40 cm⁻¹ the fit can be off by tens of cm⁻¹, and can hide a weak instability. A mode can be low because its atoms are heavy, so these shares needn't show which atom is held most loosely.", "At 300 K its phonons are strongly damped. Heat then also shifts their frequencies, which is left out, and can change the value by a third or more.", "A separate calculation of its harmonic spectrum, by frozen waves, found no imaginary mode at its own wavevectors.", "The remaining notes are on the crystal's structure and ground state.", "The crystal lies 45 meV per atom above another structure of this formula, one built by analogy with a form of BaGeS₃, in space group P2_1/c."]}, "run_times": {"this_property": ["Drawing of randomly displaced supercells: 2 s on 4 vCPUs (Intel Xeon).", "r²SCAN+rVV10 single point, 74 runs: from 10 s (60 atoms, 4 k-points) to 1.8 min (100 atoms, 9 k-points) on 16 vCPUs, summing to 38 min.", "r²SCAN DFPT permittivity and Born charges with their ground state (20 atoms, 48 k-points, further k-points of its own for the field's response): 3.5 min on 16 vCPUs (AMD EPYC).", "phono3py and FourPhonon, phonon Boltzmann transport with three-phonon scattering and randomly sampled four-phonon processes, after a fit of force constants to given forces (20 atoms, 270 three-phonon q-points): 4.7 min on 16 vCPUs (AMD EPYC).", "Together these used 12 vCPU-hours."]}}